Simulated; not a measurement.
{"formula": "Pt2Ge", "space_group": "P-62m", "property": "relaxed structure and ground state", "method": {"name": "r²SCAN+rVV10", "program": "dft", "spin_orbit_shift_from": {"band gap": "r²SCAN+rVV10+SOC", "formation energy": "r²SCAN+rVV10+SOC"}, "in_general": "The crystal is relaxed with density functional theory in a plane-wave PAW code, using r²SCAN+rVV10, with spin. That is r²SCAN, a meta-GGA functional, with the nonlocal rVV10 term for dispersion forces. DFT starts from a learned potential's guess (PET-MAD or PET-OMat) where that lies near the starting structure, and from the starting structure too where the guess goes far. A few collinear magnetic orders are tried wherever a moment survives, and the relaxation keeps the starting symmetry unless such an order lowers it. All this is at 0 K, for perfectly ordered crystals, without zero-point energy, spin–orbit coupling or a Hubbard U."}, "structure": {"cell": {"a": 6.704, "c": 3.535}, "sites": [["Pt", "3f", 0.3797, 0, 0], ["Pt", "3g", 0.7184, 0, 0.5], ["Ge", "1a", 0, 0, 0], ["Ge", "2d", "1/3", "2/3", 0.5]], "relaxed_in": "r²SCAN+rVV10", "starting_structure": "a calculated one from the Materials Project", "before_relaxation": {"space_group": "P-62m", "cell": {"a": 6.744, "c": 3.541}, "sites": [["Pt", "3f", 0.3782, 0, 0], ["Pt", "3g", 0.7169, 0, 0.5], ["Ge", "1a", 0, 0, 0], ["Ge", "2d", "1/3", "2/3", 0.5]]}}, "values": {"volume_Å3_per_atom": 15.29, "density_g_per_cm3": 16.76, "formation_energy_eV_per_atom": -0.364, "cohesive_energy_eV_per_atom": 5.8, "band_gap_eV": 0.0, "formation_energy_with_spin_orbit_eV_per_atom": -0.314, "band_gap_with_spin_orbit_eV": 0.0, "magnetic_order": "none"}, "notes_on_the_results": {"notes": ["Relaxed Pt₂Ge: space group P-62m, 9 atoms in the primitive cell, 15.29 Å³ per atom, 16.76 g/cm³", "Neighbours: Pt1 has 5 Ge (1 at 2.55 and 4 at 2.74 Å) and 6 Pt (2 at 2.88 and 4 at 2.89 Å). Pt2 has 4 Ge (2 at 2.43 and 2 at 2.59 Å) and 6 Pt (2 at 2.88 and 4 at 2.89 Å). Ge1 has 9 Pt (3 at 2.55 and 6 at 2.59 Å) [tricapped trigonal prism]. Ge2 has 9 Pt (3 at 2.43 and 6 at 2.74 Å). The shortest Ge–Ge distance is 3.54 Å.", "Formation energy: −0.364 eV per atom, from fcc Pt (space group Fm-3m) and Ge (space group Fd-3m).", "Magnetism: no moments. No lower state came from starting with parallel spins.", "Band gap (r²SCAN+rVV10): none, so it is a metal. Its electrons could fill whole bands, but these overlap the next by at least 1.48 eV. The density of states at the Fermi level, averaged over about 0.1 eV, is 0.19 per eV per atom.", "In r²SCAN+rVV10 it is a metal with spin–orbit coupling and without it. The coupling hardly changes the density of states at the Fermi level.", "In r²SCAN+rVV10 the coupling raises the formation energy by 0.050 eV per atom, to −0.314."]}, "run_times": {"this_calculation": ["r²SCAN+rVV10 single point, 5 runs (9 atoms): from 15 s (112 k-points, spin-polarised) to 33 s (896 k-points) on 4 vCPUs (Intel Xeon), summing to 1.8 min.", "r²SCAN+rVV10 relaxation (9 atoms, 396 k-points, 5 steps): 21 s on 16 vCPUs (Intel Xeon).", "r²SCAN+rVV10 single point with band energies (9 atoms, 396 k-points, bands at 158 k-points): 14 s on 16 vCPUs (Intel Xeon).", "r²SCAN+rVV10 single point with density of states (9 atoms, 200 k-points, 1,600-point k-mesh for the density of states): 25 s on 4 vCPUs (Intel Xeon).", "r²SCAN+rVV10+SOC single point with density of states (9 atoms, 200 k-points, 1,600-point k-mesh for the density of states): 31 s on 16 vCPUs (Intel Xeon).", "Together these used 27 vCPU-minutes."]}}